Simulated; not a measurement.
{"formula": "Mg2Zr2Zn", "space_group": "I4/mmm", "property": "magnetic ground state among collinear orders", "method": {"name": "r²SCAN", "program": "dft", "known_error": "On metals with no moment on V to Ni or in an f shell in our tests, it told rightly whether a magnet has a net moment or is an antiferromagnet in 4 of 7, gave moments to 7 of 18 that have no magnetic order, and made weak magnets' moments several times too large. Its competing phases and elements may have used any of our builds. Put on one zero, their energies agreed within 0.13 meV per atom in nine of ten, but about one magnetic run in fifty ended in another state."}, "notes": ["The moments are spins alone, and a site's is that within a sphere whose radius is about 0.4 of its atom's shortest bond."], "caution": "Some of these results are doubtful; see the notes after them.", "structure": {"cell": {"a": 3.17, "c": 20.535}, "sites": [["Mg", "4e", 0, 0, 0.1976], ["Zr", "4e", 0, 0, 0.4109], ["Zn", "2a", 0, 0, 0]], "relaxed_in": "r²SCAN", "starting_structure": "a calculated one from the Alexandria database"}, "values": {"magnetic_order": "antiferromagnetic", "kind_of_order_is_decided_in_this_method": false, "net_moment_μB_per_formula_unit": 0.0, "site_moments_μB": {"Zr": [0.17, -0.17]}, "list_of_orders": [{"order": "the ground state's order (spins opposed in all of the Zr–Zr pairs at 7.00 Å)", "energy_meV_per_magnetic_atom": -1.5}, {"order": "no moments", "energy_meV_per_magnetic_atom": 0}]}, "ground_state": {"method": "r²SCAN", "program": "dft", "energy_above_hull_meV_per_atom": 28}, "notes_on_the_results": {"notes": ["By their coarse meshes of k-points, the list's energies can be several meV off.", "The magnetic order is undecided, since the lowest states are too close to rank with confidence. The values are for one of them. Spins are parallel out to 6.34 Å, and opposed in all of the Zr–Zr pairs at 6.98 Å and in none at 7.09 Å. The spins form (001) layers 3.7 to 6.6 Å apart, two up and two down. Only some starts reach its moments, and DFT often gives such a metal moments that the real one lacks, so this one's may not be real.", "This is the lowest state found from ten collinear starts. The list's distances and energies, per Zr, are from rougher runs with fewer k-points, on the structure relaxed from parallel spins. With the two compared states relaxed and with the full k-points, this state lies 2.2 meV per Zr below the state without moments."]}}